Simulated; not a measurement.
{"formula": "LaBiCu2O2Se2", "space_group": "P4mm", "property": "point defect", "of": {"defect": "N on Se's site", "site": ["Se", "1a", 0, 0, 0.4843]}, "method": {"name": "DD-RSH-CAM supercell at one k-point, with the atoms held where r²SCAN left them after a search in PBEsol, and corrected for its size", "program": "VASP 6.6.1, with our DFT code for the band gap and the permittivities, and pydefect 0.10.1 for the correction", "known_error": "Four deep acceptors' levels were 0.4 to 1.2 eV deeper than measured."}, "notes": ["Only the nearest neighbours are listed, so longer bonds may be left out.", "The remaining notes are on the crystal's structure and ground state.", "r²SCAN binds monovalent Cu in oxides too weakly against divalent Cu and the metal, by about 0.1 eV for each Cu atom in our test against measurement. So it makes Cu₂O unstable against CuO and Cu, though the real one is stable.", "The ground state's two gaps alone don't show whether spin–orbit coupling has inverted the bands.", "r²SCAN puts Cu's and Ag's filled d levels too high, so such a compound's gap is typically 0.6 to 1.1 eV too narrow, and can close.", "With spin–orbit coupling a gap in r²SCAN is usually too narrow, unless the bands are inverted, so it needn't be nearer the real one than the gap without."], "caution": "Some of these results are doubtful; see the notes after them.", "values": {"host_band_gap_eV": 1.3, "stable_charges": [0, -1], "transition_levels": [{"charges": "0/-1", "above_valence_band_eV": 0.57, "below_conduction_band_eV": 0.74}]}, "structure": {"cell": {"a": 3.994, "c": 8.902}, "sites": [["La", "1a", 0, 0, 0], ["Bi", "1b", 0.5, 0.5, 0.2795], ["Cu", "2c", 0.5, 0, 0.6483], ["O", "2c", 0.5, 0, 0.1498], ["Se", "1a", 0, 0, 0.4843], ["Se", "1b", 0.5, 0.5, 0.8223]], "relaxed_in": "r²SCAN", "starting_structure": "a calculated one from the Open Quantum Materials Database"}, "ground_state": {"method": "r²SCAN", "program": "our DFT code", "energy_above_hull_meV_per_atom": 8, "magnetic_order": "none"}, "notes_on_the_results": {"notes": ["Those differ slightly, which adds to the error of any difference between the runs, and can by itself fail a check.", "Charges from +1 to −1 were calculated, in a supercell of 64 atoms whose images lie 11.3 Å apart. There, at one mean-value k-point, away from Γ, VASP relaxed ten defect structures with PBEsol, and then, with r²SCAN, the best at each charge that the defect held. A relaxation stops, often at its first step in the second functional, once it is predicted to gain under 4 meV more in the first or 8 meV in the second, and that gain is counted. One that runs out of steps may have up to 50 meV left. The size correction (after Kumagai and Oba) uses a static permittivity of 23 to 63 by axis, from our DFT code's perturbation theory with r²SCAN. That functional gives this crystal a direct gap of only 0.48 eV, so the permittivity is a rough one, from a coarse k-mesh that avoids the points of high symmetry. Of two sites it is on the one that is lowest at a charge of −1, by 0.19 eV in PBEsol. Its other charges were started only there, and on another site its levels may differ.", "VASP then ran DD-RSH-CAM on three of the defect's structures and on the perfect cell, with the atoms held. Those are the states that were stable in r²SCAN or might become so, and the hybrid hasn't tested any other charge. The valence-band top is the perfect cell's highest level, moved by r²SCAN's step from its k-point to the true top, and the gap of 1.3 eV is DD-RSH-CAM's by our DFT code. These values leave out spin–orbit coupling, which narrows the ground state's gap by 0.22 eV. DD-RSH-CAM's share of exact exchange falls from 100% at short range to 10% at long range, which is the inverse of the crystal's electronic permittivity, and is half way between at 0.4 Å. In our tests DD-RSH-CAM gives Cu₂O its measured gap, but makes those of CuCl, CuBr and CuI 0.5 to 0.8 eV too wide.", "As the Fermi level rises through the gap, the defect's charge goes from 0 to −1. (0/−1) lies 0.57 eV above the valence-band top and 0.74 eV below the conduction-band bottom. No positive state was found to be stable in the gap (though the crossing (+1/0) lies only 0.15 eV inside the valence band).", "Counting from the valence-band top, the study from r²SCAN's energies, in HSE06's gap of 1.0 eV, has (+1/0) at 0.35 eV; (0/−1) at 0.63 eV. That puts (+1/0) 0.66 eV and (0/−1) 0.38 eV below HSE06's conduction-band bottom.", "At a charge of −1, it has 3 Cu at 1.85 to 2.05 Å and 1 Bi at 2.21 Å, where Se had 4 Cu at 2.47 Å (of which 1 Cu is now 3.24 Å away), and lies 0.6 Å off the site, and one Cu atom has moved 1.4 Å towards the defect's site. At a charge of 0, with one unpaired electron and 51% of the atoms' spin on one N, it has 4 Cu at 1.84 to 1.93 Å, where Se had 4 Cu at 2.47 Å, and lies 0.7 Å off the site, and 2 Cu atoms have moved 0.9 to 1.0 Å off their sites."]}, "run_times": {"this_property": ["Our DFT code, r²SCAN DFPT permittivity and Born charges with their ground state (8 atoms, 294 k-points, further k-points of its own for the field's response): 29 s on 16 vCPUs (AMD EPYC).", "Our DFT code, RPA@r²SCAN dielectric matrix at one q-point with its ground state (8 atoms, 4 k-points, 1,275 empty bands, 150 eV screening cutoff): 16 s on 16 vCPUs (AMD EPYC).", "Our DFT code, DD-RSH-CAM single point (8 atoms, 147 k-points): 2.1 min on 16 vCPUs (Intel Xeon).", "Our DFT code, DD-RSH-CAM's screened stand-in single point with band energies (8 atoms, 147 k-points, bands at 1 k-point): 59 s on 16 vCPUs (AMD EPYC).", "Our DFT code, r²SCAN single point, 2 runs (8 atoms): 7 s (64 k-points) and 7 s (294 k-points) on 4 vCPUs (AMD EPYC).", "Our DFT code, HSE06 single point with band energies (8 atoms, 147 k-points, bands at 1 k-point): 56 s on 16 vCPUs (AMD EPYC).", "Our DFT code, r²SCAN single point with band energies (8 atoms, 128 k-points, bands at 4 k-points): 9 s on 4 vCPUs (AMD EPYC).", "Our DFT code, r²SCAN DFPT permittivity and Born charges with their ground state (8 atoms, 64 k-points): 4.7 min on 4 vCPUs (AMD EPYC).", "Our DFT code, r²SCAN DFPT Γ-point phonons with their ground state (8 atoms, 64 k-points): 21 min on 4 vCPUs (AMD EPYC).", "pydefect, finite-size charge corrections, 10 runs: 2 to 3 s each on 4 vCPUs, summing to 22 s.", "Its runs, timed or not, include those on the perfect crystal, and the semilocal search for the defect's structures."]}}